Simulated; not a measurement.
{"formula": "Na2ReN3", "space_group": "Cmc2_1", "property": "refractive index and optical absorption", "method": {"name": "r²SCAN by independent particles, moved to HSE06's gap, without excitons, local fields, phonons or spin–orbit coupling", "program": "dft", "known_error": "In our tests on 54 crystals with direct gaps over 1.2 eV, it missed the refractive index measured below the gap by 3% on average, while Abbe numbers were about a quarter too high, and absorption near the edge was often only half the measured."}, "notes": ["If p, d or f levels of Re form a band edge, spin–orbit coupling mixes them, which can brighten a weak or forbidden transition, though not one that parity forbids, and can shrink the spread between polarisations.", "The onsets share the error of HSE06's gap. In our tests on 150 semiconductors to which it gave 1 to 4 eV, HSE06 missed the measured gap by 0.3 eV on average, and was up to about 1 eV too narrow in ionic ones.", "Coordinates of k are in the reciprocal axes of the conventional cell.", "The remaining notes are on the crystal's structure and ground state.", "The gap in r²SCAN is typically 20 to 30% too narrow, by our tests.", "With spin–orbit coupling a gap in r²SCAN is usually too narrow, so it needn't be nearer the real one than the gap without."], "caution": "Some of these results are doubtful; see the notes after them.", "structure": {"cell": {"a": 10.823, "b": 6.408, "c": 5.517}, "sites": [["Na", "8b", 0.1639, 0.1622, 0], ["Re", "4a", 0, 0.3481, 0.4812], ["N", "4a", 0, 0.3941, 0.1427], ["N", "8b", 0.1316, 0.2027, 0.5554]], "relaxed_in": "r²SCAN", "starting_structure": "a calculated one from the Alexandria database"}, "values": {"refractive_index_at_long_wavelengths": 2.21, "electronic_permittivity": 4.89, "refractive_index_at_589_nm": 2.35, "refractive_index_at_589_nm_by_polarisation": {"along a": 2.42, "along b": 2.36, "along c": 2.29}, "birefringence_at_long_wavelengths": 0.109, "birefringence_at_589_nm": 0.129, "abbe_number": 9.8, "onset_of_direct_absorption_at_1_per_μm_eV": 2.88, "onset_above_band_gap_eV": 0.19, "onset_of_direct_absorption_at_10_per_μm_eV": 3.72, "direct_absorption_at_589_nm_per_μm": 0, "efficiency_of_an_ideal_solar_cell_0.5_μm_thick_by_direct_absorption_percent": 5.6}, "ground_state": {"method": "r²SCAN", "program": "dft", "energy_above_hull_meV_per_atom": 26, "magnetic_order": "none"}, "notes_on_the_results": {"notes": ["Every transition is moved up by 0.79 eV, which makes the least direct gap 2.84 eV, as in HSE06. The band gap in HSE06 is 2.70 eV, and without phonons nothing is absorbed between the two.", "The transition across r²SCAN's least direct gap, at a point near k = (1, 0.08, 0), is weak: its Kane energy 2|p|²/m is 0.02 eV, as a mean over polarisations (0.07 along a, 0.00 along b and 0.00 along c). The first transition at that point whose mean Kane energy is 1 eV or more lies 1.77 eV higher.", "Some polarisation reaches 1 per μm at 2.86 eV, and at 3.55 eV all of them do, a spread of 0.69 eV. By axis, it is first reached at 2.86 eV along a, 3.21 eV along b and 3.55 eV along c.", "Up to 10 eV, the mean ε₂, smoothed by 0.1 eV, has 5 peaks, of which the lowest in energy and the most prominent are 6.8 at 4.1 eV, 6.9 at 4.7 eV, 3.8 at 6.3 eV and 4.8 at 8.4 eV.", "Sunlight (AM1.5G) offers 4.0 mA/cm² above the band gap of 2.70 eV, of which a film 500 nm thick on a mirror, with no reflection at its front, absorbs 2.6 by direct transitions. With only the radiative loss of a perfect absorber with that gap, a film's efficiency would be 5.6%.", "Spin–orbit coupling, which is left out, narrows the least direct gap by 0.12 eV, and may move the onsets by as much. The Abbe number would be lower, with the edge so near to blue light."]}, "run_times": {"this_property": ["HSE06 single point with band energies (12 atoms, 60 k-points, bands at 9 k-points): 23 s on 16 vCPUs (AMD EPYC).", "r²SCAN single point with independent-particle optics (12 atoms, 96 k-points, 48-point k-mesh for the optics, 98 bands, k·p interpolation between the k-points): 74 s on 4 vCPUs (Intel Xeon).", "r²SCAN single point with independent-particle optics (12 atoms, 96 k-points, 1 k-point for the optics, 29 empty bands): 27 s on 4 vCPUs (Intel Xeon).", "Together these used 13 vCPU-minutes."]}}